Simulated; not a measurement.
{"material": "La₀.₅Bi₀.₅ScO₃/LaScO₃ on LaScO₃(001)", "family": "junctions of perovskite oxides", "design": {"substrate": "LaScO3", "face": "001", "first": "La0.5Bi0.5ScO3", "second": "LaScO3"}, "junction": "La₀.₅Bi₀.₅ScO₃/LaScO₃ on LaScO₃(001)", "structure": "perovskite", "substrate": "LaScO₃", "face": "(001)", "method": {"program": "dft", "version": "0.2.0 for most permittivities and relaxations of superlattices", "settings": "PAW at 520 eV. Each layer is relaxed in r²SCAN as a strained bulk crystal. Its band edges are those of a dielectric-dependent hybrid, which is PBE0 with its share of exact exchange set once to the inverse of the layer's electronic permittivity in r²SCAN. r²SCAN adds the shifts from a finer k-mesh and from spin–orbit coupling. The potentials at the atoms of an r²SCAN superlattice line up the two layers, whose middles are held while the interfaces relax, and the barriers are the mean of its two interfaces'."}, "check_against_measurements": {"summary": "The barrier for holes was compared with five measured junctions (Schafranek et al., 2011; Treske et al., 2015; Baniecki et al., 2017; Kim et al., 2019; Hoffmann et al., 2026), which are too few for a verdict. Two of the five are photoemission values that their authors think 0.3 and 0.4 eV too small, and two more junctions were left out since laboratories disagree. Its mean error was 0.58 eV in a value, more than the measured values' mean size of 0.34 eV, and 0.43 eV in a change between two junctions, which beats predicting no change (0.73 eV) only through one of the five. Two barriers calculated as 1.1 eV were measured as 0.16 and 0.30 eV, and one calculated as −0.54 eV as 0.15 eV. HSE06, which hadn't been chosen beforehand, did better on the same five, with 0.37 eV in a value and 0.16 eV in a change. The barrier for electrons did worse than predicting no change, with a mean error of 1.2 eV on six junctions, whose values were derived from valence offsets and gaps, or from tunnelling fits that their authors call underestimates (Kim et al., 2017 and 2019; Cho et al., 2021). Alloys and the gaps are unchecked.", "properties": {"barrier for holes": {"bar": "missed, with too few cases, an error in a change of 0.43 eV, against a bar of 0.35 and 0.73 for predicting no change, and an error in a value of 0.58 eV, against a bar of 0.17", "least_change_taken_as_resolved": "0.75 eV"}}, "failed": {"barrier for electrons": "an error in a change of 0.83 eV, against a bar of 0.13 and 0.27 for predicting no change"}}, "warnings": "An alloy is one small ordered cell, the interfaces are undoped, and the atoms don't vibrate. Whether a layer could be grown, or would relax its strain, separate or take another structure, is untested. Each bulk layer keeps a centre of inversion, so a ferroelectric is calculated unpolarised. The superlattice's free planes can polarise. In five junctions with a titanate, barring their moves in the plane changed the r²SCAN line-up by up to 0.05 eV. Relaxed in the DFT code's r²SCAN, eleven alloys' lattice constants lay from 0.1% below to 0.8% above the interpolated ones, so an alloy's strains can be out by that much. Two B cations in equal amounts are in rock-salt order, whose gap may be far from a random alloy's. The layers share an AO plane at one interface and a BO₂ plane at the other, and the barriers are the mean of the two. Those planes leave no charge even where the cations' valences differ, so any electron gas is left out.", "definitions": "The barrier for electrons is the second layer's conduction edge less the first's, and that for holes is the first's valence edge less the second's. Of the four methods, the last is the result, and the only one that the check against measurements speaks of. The substrate only sets the lattice in the plane. Strain is positive under tension, against a lattice that in an alloy is interpolated linearly between calculated ones.", "barriers_from_the_first_layer_into_the_second_eV": {"r²SCAN": {"electrons": 0.492, "holes": 0.428}, "HSE06": {"electrons": 0.863, "holes": 0.663}, "dielectric-dependent hybrid": {"electrons": 0.907, "holes": 0.762}, "that hybrid with spin–orbit coupling": {"electrons": 1.572, "holes": 0.75}}, "calculated_alignment": "straddling (type I)", "layers": [{"material": "La₀.₅Bi₀.₅ScO₃", "is_an_ordered_model_of_an_alloy": true, "strains_along_the_cell_vectors_in_the_plane_percent": [0.31, 0.31], "principal_strains_in_the_plane_percent": [0.31, 0.31], "strain_along_the_growth_percent": -0.1, "mean_bonds_A": {"Sc–O": 2.117}, "mean_B_O_B_angles_degrees": {"in the plane": 146.2, "across the plane": 145.8}, "electronic_permittivity_r2scan": 5.33, "share_of_exact_exchange": 0.188, "orbitals_of_the_edges_r2scan": {"valence": {"O 2p": 0.804, "La 5d": 0.007, "La 4f": 0.01, "Bi 6s": 0.158, "Bi 6p": 0.014}, "conduction": {"O 2s": 0.056, "O 2p": 0.154, "Sc 3d": 0.212, "La 5d": 0.021, "La 4f": 0.03, "Bi 6p": 0.513}}, "gap_eV": {"r²SCAN": 3.517, "HSE06": 4.249, "dielectric-dependent hybrid": 4.503, "that hybrid with spin–orbit coupling": 3.846}, "structure_before_relaxing_A": {"symbols": ["O", "O", "O", "O", "O", "O", "O", "O", "O", "O", "O", "O", "Sc", "Sc", "Sc", "Sc", "La", "Bi", "La", "Bi"], "cell": [[5.733, 0.0, 0.0], [0.0, 5.733, 0.0], [0.0, 0.0, 8.066765]], "positions": [[1.289925, 1.576575, -0.201675], [4.156425, 1.289925, 0.201675], [1.576575, 4.443075, -0.201675], [4.443075, 4.156425, 0.201675], [0.286642, 0.0, 2.016691], [2.579858, 2.8665, 2.016691], [1.289925, 1.576575, 4.235058], [4.156425, 1.289925, 3.831708], [1.576575, 4.443075, 4.235058], [4.443075, 4.156425, 3.831708], [-0.286642, 0.0, 6.050074], [3.153142, 2.8665, 6.050074], [0.0, 0.0, 0.0], [2.8665, 2.8665, 0.0], [0.0, 0.0, 4.033383], [2.8665, 2.8665, 4.033383], [2.8665, 0.0, 2.016691], [0.0, 2.8665, 2.016691], [2.8665, 0.0, 6.050074], [0.0, 2.8665, 6.050074]]}, "structure_after_relaxing_A": {"symbols": ["O", "O", "O", "O", "O", "O", "O", "O", "O", "O", "O", "O", "Sc", "Sc", "Sc", "Sc", "La", "Bi", "La", "Bi"], "cell": [[5.733, 0.0, 0.0], [0.0, 5.733, 0.0], [0.0, 0.0, 8.073907]], "positions": [[1.138905, 1.733375, 7.576071], [3.964961, 1.111892, 0.349352], [1.768039, 4.621108, 7.724555], [4.594095, 3.999625, 0.497836], [0.548439, 0.195867, 2.018477], [2.222723, 3.018718, 2.018477], [1.138905, 1.733375, 4.534789], [3.964961, 1.111892, 3.687601], [1.768039, 4.621108, 4.386305], [4.594095, 3.999625, 3.539118], [5.184561, -0.195867, 6.05543], [3.510277, 2.714282, 6.05543], [-0.0, -0.0, -0.0], [2.8665, 2.8665, -0.0], [-0.0, -0.0, 4.036953], [2.8665, 2.8665, 4.036953], [2.894322, -0.231778, 2.018477], [-0.062293, 2.683318, 2.018477], [2.838678, 0.231778, 6.05543], [0.062293, 3.049682, 6.05543]]}}, {"material": "LaScO₃", "is_an_ordered_model_of_an_alloy": false, "strains_along_the_cell_vectors_in_the_plane_percent": [0.0, 0.0], "principal_strains_in_the_plane_percent": [0.0, 0.0], "strain_along_the_growth_percent": -0.12, "mean_bonds_A": {"Sc–O": 2.104}, "mean_B_O_B_angles_degrees": {"in the plane": 149.3, "across the plane": 147.5}, "electronic_permittivity_r2scan": 4.64, "share_of_exact_exchange": 0.216, "orbitals_of_the_edges_r2scan": {"valence": {"O 2p": 0.96, "La 5p": 0.011, "La 5d": 0.019, "La 4f": 0.006}, "conduction": {"O 2p": 0.022, "Sc 3d": 0.63, "La 5d": 0.099, "La 4f": 0.249}}, "gap_eV": {"r²SCAN": 4.437, "HSE06": 5.776, "dielectric-dependent hybrid": 6.172, "that hybrid with spin–orbit coupling": 6.168}, "structure_before_relaxing_A": {"symbols": ["O", "O", "O", "O", "O", "O", "O", "O", "O", "O", "O", "O", "Sc", "Sc", "Sc", "Sc", "La", "La", "La", "La"], "cell": [[5.733, 0.0, 0.0], [0.0, 5.733, 0.0], [0.0, 0.0, 8.107]], "positions": [[1.289925, 1.576575, -0.202692], [4.156425, 1.289925, 0.202692], [1.576575, 4.443075, -0.202692], [4.443075, 4.156425, 0.202692], [0.286626, 0.0, 2.02675], [2.579874, 2.8665, 2.02675], [1.289925, 1.576575, 4.256192], [4.156425, 1.289925, 3.850808], [1.576575, 4.443075, 4.256192], [4.443075, 4.156425, 3.850808], [-0.286626, 0.0, 6.08025], [3.153126, 2.8665, 6.08025], [0.0, 0.0, 0.0], [2.8665, 2.8665, 0.0], [0.0, 0.0, 4.0535], [2.8665, 2.8665, 4.0535], [2.8665, 0.0, 2.02675], [0.0, 2.8665, 2.02675], [2.8665, 0.0, 6.08025], [0.0, 2.8665, 6.08025]]}, "structure_after_relaxing_A": {"symbols": ["O", "O", "O", "O", "O", "O", "O", "O", "O", "O", "O", "O", "Sc", "Sc", "Sc", "Sc", "La", "La", "La", "La"], "cell": [[5.733, 0.0, 0.0], [0.0, 5.733, 0.0], [0.0, 0.0, 8.097501]], "positions": [[1.182107, 1.69116, 7.6738], [4.048607, 1.17534, 0.423701], [1.684393, 4.55766, 7.6738], [4.550893, 4.04184, 0.423701], [0.56364, 0.175148, 2.024375], [2.30286, 3.041648, 2.024375], [1.182107, 1.69116, 4.472452], [4.048607, 1.17534, 3.625049], [1.684393, 4.55766, 4.472452], [4.550893, 4.04184, 3.625049], [5.16936, -0.175148, 6.073126], [3.43014, 2.691352, 6.073126], [0.0, 0.0, -0.0], [2.8665, 2.8665, -0.0], [0.0, 0.0, 4.048751], [2.8665, 2.8665, 4.048751], [2.921745, -0.229547, 2.024375], [-0.055245, 2.636953, 2.024375], [2.811255, 0.229547, 6.073126], [0.055245, 3.096047, 6.073126]]}}], "superlattice": {"thicknesses_A": {"La₀.₅Bi₀.₅ScO₃": 22.2, "LaScO₃": 26.3}, "atoms_held": [1, 3, 6, 8, 11, 14, 17, 20, 23, 26, 29, 31, 34, 36, 39, 42, 45, 48, 51, 53, 56, 59, 63, 66, 70, 73, 76, 79, 82, 85, 89, 92, 95, 98, 102, 105, 108, 111, 115, 118], "structure_before_relaxing_A": {"symbols": ["O", "O", "O", "O", "O", "O", "O", "O", "O", "O", "O", "O", "O", "O", "O", "O", "O", "O", "O", "O", "O", "O", "O", "O", "O", "O", "O", "O", "O", "O", "O", "O", "O", "Sc", "Sc", "Sc", "Sc", "Sc", "Sc", "Sc", "Sc", "Sc", "Sc", "Sc", "La", "La", "La", "Bi", "Bi", "Bi", "La", "La", "Bi", "Bi", "Bi", "O", "O", "O", "O", "O", "O", "O", "O", "O", "O", "O", "O", "O", "O", "O", "O", "O", "O", "O", "O", "O", "O", "O", "O", "O", "O", "O", "O", "O", "O", "O", "O", "O", "O", "O", "O", "O", "O", "O", "Sc", "Sc", "Sc", "Sc", "Sc", "Sc", "Sc", "Sc", "Sc", "Sc", "Sc", "Sc", "Sc", "La", "La", "La", "La", "La", "La", "La", "La", "La", "La", "La", "La", "La"], "cell": [[5.733, 0.0, 0.0], [0.0, 5.733, 0.0], [0.0, 0.0, 48.520122]], "positions": [[1.138905, 1.733375, 48.022287], [1.138905, 1.733375, 7.576071], [1.138905, 1.733375, 15.649978], [3.964961, 1.111892, 8.423259], [3.964961, 1.111892, 16.497166], [1.768039, 4.621108, 48.170771], [1.768039, 4.621108, 7.724555], [1.768039, 4.621108, 15.798462], [4.594095, 3.999625, 8.571743], [4.594095, 3.999625, 16.64565], [0.548439, 0.195867, 2.018477], [0.548439, 0.195867, 10.092384], [0.548439, 0.195867, 18.166291], [2.222723, 3.018718, 2.018477], [2.222723, 3.018718, 10.092384], [2.222723, 3.018718, 18.166291], [1.138905, 1.733375, 4.534789], [1.138905, 1.733375, 12.608696], [1.138905, 1.733375, 20.682603], [3.964961, 1.111892, 3.687601], [3.964961, 1.111892, 11.761508], [3.964961, 1.111892, 19.835415], [1.768039, 4.621108, 4.386305], [1.768039, 4.621108, 12.460212], [1.768039, 4.621108, 20.534119], [4.594095, 3.999625, 3.539118], [4.594095, 3.999625, 11.613025], [4.594095, 3.999625, 19.686932], [5.184561, 5.537133, 6.05543], [5.184561, 5.537133, 14.129337], [3.510277, 2.714282, 6.05543], [3.510277, 2.714282, 14.129337], [3.510277, 2.714282, 22.203244], [-0.0, -0.0, 0.0], [-0.0, -0.0, 8.073907], [-0.0, -0.0, 16.147814], [2.8665, 2.8665, 8.073907], [2.8665, 2.8665, 16.147814], [-0.0, -0.0, 4.036953], [-0.0, -0.0, 12.11086], [-0.0, -0.0, 20.184767], [2.8665, 2.8665, 4.036953], [2.8665, 2.8665, 12.11086], [2.8665, 2.8665, 20.184767], [2.894322, 5.501222, 2.018477], [2.894322, 5.501222, 10.092384], [2.894322, 5.501222, 18.166291], [5.670707, 2.683318, 2.018477], [5.670707, 2.683318, 10.092384], [5.670707, 2.683318, 18.166291], [2.838678, 0.231778, 6.05543], [2.838678, 0.231778, 14.129337], [0.062293, 3.049682, 6.05543], [0.062293, 3.049682, 14.129337], [0.062293, 3.049682, 22.203244], [1.182107, 1.69116, 23.803918], [1.182107, 1.69116, 31.901419], [1.182107, 1.69116, 39.99892], [4.048607, 1.17534, 24.65132], [4.048607, 1.17534, 32.748821], [4.048607, 1.17534, 40.846322], [4.048607, 1.17534, 0.423701], [1.684393, 4.55766, 23.803918], [1.684393, 4.55766, 31.901419], [1.684393, 4.55766, 39.99892], [4.550893, 4.04184, 24.65132], [4.550893, 4.04184, 32.748821], [4.550893, 4.04184, 40.846322], [4.550893, 4.04184, 0.423701], [0.56364, 0.175148, 26.251994], [0.56364, 0.175148, 34.349495], [0.56364, 0.175148, 42.446996], [2.30286, 3.041648, 26.251994], [2.30286, 3.041648, 34.349495], [2.30286, 3.041648, 42.446996], [1.182107, 1.69116, 28.700071], [1.182107, 1.69116, 36.797572], [1.182107, 1.69116, 44.895073], [4.048607, 1.17534, 27.852668], [4.048607, 1.17534, 35.950169], [4.048607, 1.17534, 44.04767], [1.684393, 4.55766, 28.700071], [1.684393, 4.55766, 36.797572], [1.684393, 4.55766, 44.895073], [4.550893, 4.04184, 27.852668], [4.550893, 4.04184, 35.950169], [4.550893, 4.04184, 44.04767], [5.16936, 5.557852, 22.203244], [5.16936, 5.557852, 30.300745], [5.16936, 5.557852, 38.398246], [5.16936, 5.557852, 46.495747], [3.43014, 2.691352, 30.300745], [3.43014, 2.691352, 38.398246], [3.43014, 2.691352, 46.495747], [-0.0, -0.0, 24.227619], [-0.0, -0.0, 32.32512], [-0.0, -0.0, 40.422621], [2.8665, 2.8665, 24.227619], [2.8665, 2.8665, 32.32512], [2.8665, 2.8665, 40.422621], [2.8665, 2.8665, -0.0], [-0.0, -0.0, 28.27637], [-0.0, -0.0, 36.373871], [-0.0, -0.0, 44.471372], [2.8665, 2.8665, 28.27637], [2.8665, 2.8665, 36.373871], [2.8665, 2.8665, 44.471372], [2.921745, 5.503453, 26.251994], [2.921745, 5.503453, 34.349495], [2.921745, 5.503453, 42.446996], [5.677755, 2.636953, 26.251994], [5.677755, 2.636953, 34.349495], [5.677755, 2.636953, 42.446996], [2.811255, 0.229547, 22.203244], [2.811255, 0.229547, 30.300745], [2.811255, 0.229547, 38.398246], [2.811255, 0.229547, 46.495747], [0.055245, 3.096047, 30.300745], [0.055245, 3.096047, 38.398246], [0.055245, 3.096047, 46.495747]]}, "structure_after_relaxing_A": {"symbols": ["O", "O", "O", "O", "O", "O", "O", "O", "O", "O", "O", "O", "O", "O", "O", "O", "O", "O", "O", "O", "O", "O", "O", "O", "O", "O", "O", "O", "O", "O", "O", "O", "O", "Sc", "Sc", "Sc", "Sc", "Sc", "Sc", "Sc", "Sc", "Sc", "Sc", "Sc", "La", "La", "La", "Bi", "Bi", "Bi", "La", "La", "Bi", "Bi", "Bi", "O", "O", "O", "O", "O", "O", "O", "O", "O", "O", "O", "O", "O", "O", "O", "O", "O", "O", "O", "O", "O", "O", "O", "O", "O", "O", "O", "O", "O", "O", "O", "O", "O", "O", "O", "O", "O", "O", "O", "Sc", "Sc", "Sc", "Sc", "Sc", "Sc", "Sc", "Sc", "Sc", "Sc", "Sc", "Sc", "Sc", "La", "La", "La", "La", "La", "La", "La", "La", "La", "La", "La", "La", "La"], "cell": [[5.733, 0.0, 0.0], [0.0, 5.733, 0.0], [0.0, 0.0, 48.520122]], "positions": [[1.195863, 1.67382, 48.048792], [1.138905, 1.733375, 7.576071], [1.139955, 1.732559, 15.649368], [3.964961, 1.111892, 8.423259], [3.967623, 1.113155, 16.497874], [1.70956, 4.56375, 48.103847], [1.768039, 4.621108, 7.724555], [1.768192, 4.620238, 15.799027], [4.594095, 3.999625, 8.571743], [4.594109, 4.000042, 16.64575], [0.555174, 0.161803, 2.026971], [0.548439, 0.195867, 10.092384], [0.551901, 0.197955, 18.167679], [2.217288, 3.041942, 2.019037], [2.222723, 3.018718, 10.092384], [2.223201, 3.015714, 18.169439], [1.137739, 1.733097, 4.537376], [1.138905, 1.733375, 12.608696], [1.147864, 1.728836, 20.699975], [3.955255, 1.1089, 3.684436], [3.964961, 1.111892, 11.761508], [3.972638, 1.11589, 19.824829], [1.761954, 4.618708, 4.397573], [1.768039, 4.621108, 12.460212], [1.778834, 4.625048, 20.538882], [4.586201, 4.004506, 3.525015], [4.594095, 3.999625, 11.613025], [4.595356, 4.001198, 19.685625], [5.181995, 5.535036, 6.055301], [5.184561, 5.537133, 14.129337], [3.510236, 2.717306, 6.053961], [3.510277, 2.714282, 14.129337], [3.516253, 2.691314, 22.205619], [0.013358, 0.023602, 0.012837], [0.0, 0.0, 8.073907], [0.001334, 0.000166, 16.1487], [2.8665, 2.8665, 8.073907], [2.865488, 2.866377, 16.149723], [0.000642, 0.003367, 4.03657], [0.0, 0.0, 12.11086], [8.4e-05, -0.002952, 20.186827], [2.859679, 2.865169, 4.035878], [2.8665, 2.8665, 12.11086], [2.873068, 2.868222, 20.187684], [2.897761, 5.501197, 2.014758], [2.894322, 5.501222, 10.092384], [2.89588, 5.502189, 18.167448], [5.664665, 2.708234, 2.010455], [5.670707, 2.683318, 10.092384], [5.667051, 2.681748, 18.164116], [2.838163, 0.231648, 6.055416], [2.838678, 0.231778, 14.129337], [0.064095, 3.052284, 6.0586], [0.062293, 3.049682, 14.129337], [0.068219, 3.023944, 22.214389], [1.123402, 1.753606, 23.766715], [1.182107, 1.69116, 31.901419], [1.181767, 1.692164, 39.999285], [4.023816, 1.169766, 24.641802], [4.048607, 1.17534, 32.748821], [4.048313, 1.17572, 40.84755], [3.98573, 1.112021, 0.351711], [1.748619, 4.622155, 23.873597], [1.684393, 4.55766, 31.901419], [1.685219, 4.558938, 39.999855], [4.538437, 4.05945, 24.696682], [4.550893, 4.04184, 32.748821], [4.551853, 4.042131, 40.845535], [4.609682, 3.980402, 0.458436], [0.55755, 0.196853, 26.240422], [0.56364, 0.175148, 34.349495], [0.561932, 0.176298, 42.447467], [2.30558, 3.015811, 26.248282], [2.30286, 3.041648, 34.349495], [2.304139, 3.042409, 42.445497], [1.184797, 1.687991, 28.702874], [1.182107, 1.69116, 36.797572], [1.179603, 1.693919, 44.887539], [4.053037, 1.177342, 27.85946], [4.048607, 1.17534, 35.950169], [4.047428, 1.176149, 44.058005], [1.685821, 4.557401, 28.689234], [1.684393, 4.55766, 36.797572], [1.680279, 4.556248, 44.886792], [4.553742, 4.03963, 27.858913], [4.550893, 4.04184, 35.950169], [4.548554, 4.045582, 44.044138], [5.178605, 5.57252, 22.197508], [5.171149, 5.557201, 30.299689], [5.16936, 5.557852, 38.398246], [5.175894, 5.536994, 46.505699], [3.429229, 2.691167, 30.301509], [3.43014, 2.691352, 38.398246], [3.427982, 2.718064, 46.497643], [-0.012945, -0.023344, 24.212384], [0.0, 0.0, 32.32512], [-0.000102, 0.000699, 40.42287], [2.880997, 2.889489, 24.236855], [2.8665, 2.8665, 32.32512], [2.86719, 2.867245, 40.422269], [2.85224, 2.8437, -0.011377], [-0.001222, -0.000392, 28.274949], [0.0, 0.0, 36.373871], [0.001472, 0.000752, 44.47182], [2.868676, 2.864388, 28.277073], [2.8665, 2.8665, 36.373871], [2.864568, 2.868921, 44.469723], [2.914488, 5.505143, 26.254432], [2.921745, 5.503453, 34.349495], [2.921481, 5.504528, 42.448306], [5.676518, 2.629575, 26.257299], [5.677755, 2.636953, 34.349495], [5.679581, 2.638687, 42.447612], [2.835442, 0.231776, 22.209679], [2.811264, 0.228671, 30.299314], [2.811255, 0.229547, 38.398246], [2.81899, 0.228116, 46.491427], [0.053891, 3.094692, 30.299699], [0.055245, 3.096047, 38.398246], [0.056437, 3.103737, 46.489047]]}}, "run_times": ["r²SCAN relaxation of a strained layer in the DFT code, 4 runs (20 atoms): 45 to 117 s each on 16 vCPUs (AMD EPYC, Intel Xeon).", "r²SCAN bands and permittivity of a strained layer in the DFT code, 2 runs (20 atoms): 61 to 115 s each on 16 vCPUs (AMD EPYC).", "r²SCAN, HSE06, dielectric-dependent hybrid and spin–orbit levels of a strained layer in the DFT code, 2 runs (20 atoms): 133 to 260 s each on 16 vCPUs (AMD EPYC).", "r²SCAN relaxation of the superlattice (120 atoms): 274 s on 16 vCPUs (AMD EPYC)."]}